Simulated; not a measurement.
{"formula": "Cs2Au2UTe4", "space_group": "C2/m", "property": "band gap", "method": {"name": "HSE06, without phonons or spin–orbit coupling", "program": "dft", "known_error": "We have no test on such magnets, and in our tests on four magnetic dioxides of actinides HSE06 missed the measured gap by 0.3 eV on average."}, "notes": ["Whether the gap is direct is judged in the zone of the magnetic cell, which is twice as large as the crystal's primitive cell and folds its bands.", "HSE06 with spin–orbit coupling isn't set up here for magnets.", "Spin–orbit coupling, which is left out, splits a partly filled f shell, and may change this gap markedly.", "The remaining notes are on the crystal's structure and ground state.", "A partly filled 5f shell has several states in r²SCAN, and a calculation can end in one that is up to 0.1 eV per atom above the lowest, with another gap and another ranking of the magnetic orders. In our tests, r²SCAN's volumes for metals with moments on uranium ran from 4% too small to 7% too large.", "DFT can miss strong correlation in the 5f bands of uranium, so the real states at the Fermi level may be quite different.", "r²SCAN+rVV10 can give a metal moments that are too large, or that the real one lacks, and can choose the wrong order."], "caution": "The crystal's structure or ground state is in some doubt; see the notes after the results.", "structure": {"cell": {"a": 18.765, "b": 4.607, "c": 8.246, "beta": 112.26}, "sites": [["Cs", "4i", 0.1449, 0, 0.612], ["Au", "4i", 0.3723, 0, 0.7917], ["U", "2a", 0, 0, 0], ["Te", "4i", 0.1834, 0, 0.1394], ["Te", "4i", 0.4903, 0, 0.2469]], "relaxed_in": "r²SCAN+rVV10", "starting_structure": "a calculated one from the Alexandria database"}, "values": {"band_gap_eV": 1.36, "gap_type": "indirect", "least_direct_gap_eV": 1.43, "band_gap_with_spin_orbit_eV": null}, "ground_state": {"method": "r²SCAN+rVV10", "program": "dft", "energy_above_hull_meV_per_atom": 23, "band_gap_eV": 0.0, "band_gap_with_spin_orbit_eV": 0.0, "magnetic_order": "antiferromagnetic", "kind_of_order_is_decided_in_this_method": false}, "notes_on_the_results": {"notes": ["The structure was relaxed as a metal's, since r²SCAN+rVV10 leaves it no gap.", "The remaining notes are on the crystal's structure and ground state.", "The ground state's moments on uranium are the spins alone, without the orbital moments that spin–orbit coupling brings. The real moments on uranium, and their order, may be quite different, and in many such metals they vanish.", "The magnetic order is undecided, since the lowest states are too close to rank with confidence."]}, "run_times": {"this_property": ["HSE06 single point with band energies, 2 runs (18 atoms, 24 k-points, bands at 6 k-points, spin-polarised): 52 to 69 min each on 32 vCPUs.", "PBEsol+U single point, 2 runs (18 atoms, 5 k-points, spin-polarised): 57 s to 2.3 min each on 4 vCPUs (Intel Xeon).", "PBEsol+U search for the lowest filling of the orbitals (18 atoms, 5 k-points, spin-polarised, light settings): 57 s on 4 vCPUs (Intel Xeon).", "Together these used 65 vCPU-hours."]}}